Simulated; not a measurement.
{"formula": "Ca3YbN2I2", "space_group": "P3m1", "property": "refractive index and optical absorption", "method": {"name": "r²SCAN with spin–orbit coupling, by independent particles, with the shift that would give HSE06's gap without the coupling, and without excitons, local fields or phonons", "program": "dft"}, "notes": ["Optical spectrum by independent particles, in the DFT code with r²SCAN and spin–orbit coupling, on the structure that r²SCAN relaxed, without excitons, local fields or phonons. Each transition is smeared by 0.1 eV, which limits how well an onset is placed.", "The remaining notes are on the crystal's structure and ground state.", "r²SCAN binds trivalent Yb too weakly, by about 0.6 eV for each Yb atom beyond its usual error, and divalent YbCl₂ by 0.4, in our tests against measurement.", "r²SCAN puts ytterbium's filled 4f states too high, so the real gap may be much wider than r²SCAN's.", "The ground state's two gaps alone don't show whether spin–orbit coupling has inverted the bands.", "With spin–orbit coupling a gap in r²SCAN is usually too narrow, unless the bands are inverted, so it needn't be nearer the real one than the gap without."], "caution": "Some of these results are doubtful; see the notes after them.", "structure": {"cell": {"a": 3.784, "c": 14.497}, "sites": [["Ca", "1a", 0, 0, 0], ["Ca", "1a", 0, 0, 0.3367], ["Ca", "1b", "1/3", "2/3", 0.5016], ["Yb", "1b", "1/3", "2/3", 0.8349], ["N", "1c", "2/3", "1/3", 0.4183], ["N", "1c", "2/3", "1/3", 0.9136], ["I", "1a", 0, 0, 0.6704], ["I", "1b", "1/3", "2/3", 0.1668]], "relaxed_in": "r²SCAN", "starting_structure": "a calculated one from the Open Quantum Materials Database"}, "values": {"refractive_index_at_589_nm": null, "onset_of_direct_absorption_at_1_per_μm_eV": null}, "ground_state": {"method": "r²SCAN", "program": "dft", "energy_above_hull_meV_per_atom": 46, "magnetic_order": "none"}, "notes_on_the_results": {"notes": ["Since the unshifted direct gap with the coupling is so narrow, none of the figures in these notes is given as a value.", "Every transition is moved up by 1.49 eV, which without the coupling would make the least direct gap 1.80 eV, as in HSE06. The coupling narrows r²SCAN's least direct gap by 0.23 eV, to 0.08 eV, which the shift makes 1.57 eV. It narrows r²SCAN's band gap by 0.22 eV, and the same change turns the 1.76 eV in HSE06 into 1.53 eV.", "Averaged over polarisations, absorption reaches 1 per μm (10⁴ cm⁻¹) at 1.57 eV, which is 0.04 eV above the band gap of 1.53 eV, and 10 per μm at 1.57 eV. At 589 nm (2.10 eV) it is 23 per μm.", "All polarisations reach 1 per μm together, at 1.57 eV.", "Up to 9 eV, the mean ε₂, smoothed by 0.1 eV, has peaks of 7.7 at 1.7 eV, 1.4 at 3.1 eV, 6.6 at 5.7 eV and 6.5 at 8.0 eV.", "With the ions held, the mean permittivity is 6.76 in the static limit, for a long-wave index of 2.60 and a birefringence of 0.206. At 589 nm the mean refractive index is 2.21 (1.91 across c and 2.83 along c), with a birefringence of 0.913. That photon's energy lies above the direct gap, so the index there is the real part of a complex one, and can change fast with the wavelength. The mean index doesn't rise from 656 nm to 486, where it is 2.30 and 1.85, so it has no Abbe number.", "Sunlight (AM1.5G) offers 27.8 mA/cm² above the band gap of 1.53 eV, of which a film 500 nm thick on a mirror, with no reflection at its front, absorbs 26.4. With only the radiative loss of a perfect absorber with that gap, the film's efficiency would be 30.0%.", "Without the coupling, by the same functional and shift, absorption would reach 1 per μm at 1.80 eV, which is 0.04 eV above its band gap of 1.76 eV; the spread between polarisations would be 0.10 eV; at 589 nm the absorption would be 12 per μm and the index 2.52; the film's efficiency would be 26.4%.", "The shift exceeds the unshifted direct gap with the coupling, so the strength of the absorption near the edge is uncertain. The coupling could be strong enough here to have inverted the bands, which this crystal's symmetry wouldn't show. If it has, this isn't an ordinary insulator's spectrum. With the coupling the unshifted direct gap is under 0.15 eV. In this sum one k-point at so narrow a gap stands for its whole cell of the mesh, or is missed, so the absorption near the edge and the permittivity can be out several times over. r²SCAN misplaces the f levels of Yb, so the transitions from or to them are unreliable."], "on_the_method": {"known_error": "Our tests don't cover a spectrum that fails its checks."}}, "run_times": {"this_property": ["r²SCAN single point (8 atoms, 72 k-points): 10 s on 4 vCPUs (Intel Xeon).", "HSE06 single point with band energies (8 atoms, 98 k-points, bands at 5 k-points): 1.9 min on 16 vCPUs (Intel Xeon).", "r²SCAN+SOC single point with band energies (8 atoms, 98 k-points, with a search for the band edges over many further k-points): 7 s on 16 vCPUs (Intel Xeon).", "r²SCAN+SOC ground state and band symmetries (8 atoms, 128 k-points): 58 s on 16 vCPUs (Intel Xeon).", "r²SCAN+SOC single point with independent-particle optics (8 atoms, 324 k-points, 8,748-point k-mesh for the optics, 110 empty bands): 26 min on 32 vCPUs (Intel Xeon).", "r²SCAN single point with independent-particle optics (8 atoms, 324 k-points, 8,748-point k-mesh for the optics, 104 bands): 1.9 min on 16 vCPUs (Intel Xeon).", "r²SCAN single point with independent-particle optics (8 atoms, 225 k-points, 104 bands, k·p interpolation between the k-points): 57 s on 4 vCPUs (Intel Xeon).", "Together these used 15 vCPU-hours."]}}